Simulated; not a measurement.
{"formula": "CdZnSe2", "space_group": "R3m", "property": "barrier to an ion's migration", "of": {"ion": "Zn", "charge": 2, "mechanism": "interstitial", "path": "the easiest"}, "method": {"name": "r²SCAN+rVV10 in a supercell, on paths from nudged elastic bands in the learned potential PET-MAD", "program": "The DFT code, with UPET 0.3.1 and ASE 3.30 for the paths", "known_error": "For insulators' own interstitials we have compared only four barriers with measurements, and plain r²SCAN was 0.2 to 0.4 eV too low for F in three fluorites, and 0.06 for Ag in AgBr."}, "notes": ["The barrier is the least energy, above the lowest form of one isolated interstitial, at which the hops that were found join into an endless path. The energy to make the interstitial, its binding to other defects, and zero-point motion are left out.", "The supercell has 64 atoms and repeats every 11.7 Å, with the crystal's lattice held. The interstitial is made by adding Zn²⁺, against a uniform background charge, so no polaron goes with it.", "The potential's own figures and the hops' lengths come from structures that the learned potential PET-MAD relaxed and DFT didn't. The potential was trained on r²SCAN, and has no notion of charge.", "The search follows a limited number of forms and hops, and can miss a lower path.", "Fixed settings of the search for hops, unless a run says otherwise: BFGS relaxes the defect's forms to 0.015 eV/Å or for 150 steps, whichever comes first. Each hop is first relaxed halfway along, in up to 5 of the roomiest ways past the atoms in between. Only hops that may bear on a barrier, and a few more, get a band, by one of those ways. Another way gets one only if its middle lies below that band's top, so a lower way can be missed. A band starts with 5 to 9 images between its ends, and has springs of 1 eV/Å² and the improved tangent. FIRE moves it to 0.3 eV/Å or for 25 steps, and then, with its top image climbing and looser limits for the others, to 0.04 eV/Å or for 80 steps. A band that passes a resting place is split there. A top image that hasn't settled is then moved on its own, by BFGS. A hop is given up if its ends relax to other places, if over 0.12 eV/Å is left on its top image, or if an atom jumps over 2.2 Å between images. In a larger cell BFGS relaxes each form and saddle to 0.01 eV/Å or for 110 steps, with a saddle kept from moving along its unstable mode, or along its band if none is found. It counts as lost there if its fastest atom's distance to one of its 4 nearest neighbours changes by over 0.3 Å. Any band still running 120 minutes into the search is stopped, and so is any relaxation at 180 minutes.", "Fixed settings of the denser bands in PET-MAD: up to 12 hops that still have no saddle, and may decide the easiest path or the barrier that was asked for, get such bands from two starts, and keep the lower. Those have 7 to 35 images between their ends, whatever number the run has set, and springs of 5 eV/Å². FIRE moves them whole for up to 250 steps, and only then do their top images climb, by BFGS. They are given up 220 minutes into the search, and in this potential the search's other two limits on time are 180 minutes longer than usual.", "Fixed settings of DFT's correction of a hop: it takes up to 10 quasi-Newton steps, which start from the potential's force constants and move no atom over 0.2 Å. They end once the next is predicted to change the energy by under 0.02 eV, or 0.06 after the last that is allowed, and that change is added. A saddle whose first forces reach 0.15 eV/Å (rms) is also tested by a step off it, if any step is left.", "The remaining notes are on the crystal's structure and ground state.", "The gap in r²SCAN+rVV10 is typically 20 to 30% too narrow, by our tests."], "caution": "Some of these results are doubtful; see the notes after them.", "structure": {"cell": {"a": 4.135, "c": 20.51}, "sites": [["Cd", "3a", 0, 0, 0], ["Zn", "3a", 0, 0, 0.4974], ["Se", "3a", 0, 0, 0.1282], ["Se", "3a", 0, 0, 0.6161]], "relaxed_in": "r²SCAN+rVV10", "starting_structure": "a calculated one from the Materials Project"}, "values": {"barrier_eV": 0.71, "path_crosses_the_crystal": "in the ab plane", "hops_calculated_in_DFT": [{"between": "form A and form C", "length_Å": 2.47, "saddle_above_the_lowest_form_eV": 0.71}], "energy_above_the_lowest_form_eV": {"form A": 0.0, "form C": 0.7}, "neighbours_of_the_moving_ion": {"at_the_limiting_saddle": "4 Se at 2.51 to 2.79 Å and 1 Cd at 2.77 Å", "nearest_other_atom_there": "Zn at 2.78 Å", "nearest_Se_there_had_they_not_moved": "2.59 to 3.00 Å"}, "by_the_learned_potential_alone": {"barrier_without_size_correction_eV": 0.72, "energies_along_the_limiting_hop_without_size_correction_eV": [0.0, 0.14, 0.38, 0.56, 0.67, 0.72, 0.68], "limiting_hop_bows_by_Å": 0.1}}, "ground_state": {"method": "r²SCAN+rVV10", "program": "dft", "energy_above_hull_meV_per_atom": 27, "magnetic_order": "none"}, "notes_on_the_results": {"notes": ["As the potential relaxes it in this supercell, without DFT, the interstitial can rest in several forms. Form A is at (0.00, 0.00, 0.25), with 4 Se at 2.45 to 2.50 Å, 3 Cd at 3.13 Å and 3 Zn at 3.11 Å. Form B, which is 0.39 eV higher, is at (0.67, 0.33, 0.08), with 4 Se at 2.54 Å, 3 Cd at 3.09 Å and 3 Zn at 3.08 Å. Form C, which is 0.68 eV higher, is at (0.67, 0.33, 0.22), with 6 Se at 2.66 to 3.03 Å, 1 Cd at 2.78 Å and 3 Zn at 2.75 Å. Form D, which is 0.77 eV higher, is at (0.33, 0.67, 0.02), with 3 Se at 2.70 to 2.74 Å, 3 Cd at 2.75 Å and 1 Zn at 2.59 Å.", "For the interstitial, DFT's energy is that of a structure which the potential relaxed and DFT didn't, since DFT's forces on it were already small.", "The barrier isn't corrected for the strain between the defect and its periodic copies, which is often worth 0.1 eV. The potential's correction, from a cell of 256 atoms (20.3 Å), wasn't applied, since not every form and saddle could be followed into that cell. With the larger cell's energies, the potential's own barrier would go from 0.72 to 0.82 eV. No elastic band was run there, and its forms and saddles were only relaxed again, so one of them may have turned into another.", "On the potential's interstitial and saddle, r²SCAN+rVV10 found forces of 0.10 eV/Å (rms). Relaxing the saddle in r²SCAN+rVV10 moved atoms by up to 0.16 Å. That took 1 step for the saddle.", "Of 9 candidate hops, the potential has a finished band for 8. The search dropped 1 of the 9 beforehand, for lying over about 5 eV halfway or for sliding to another resting place. With no correction for the cell's size, it has the limiting hop's top at 0.72 eV. The lowest hops that this calculation left to the potential are one from form A to form D, of 2.16 Å along c, with its top at 0.80 eV; one from form B to form C, of 2.82 Å along c, at 0.86 eV; one from form B to form C, in which 2 atoms move together, by 2.95 and 2.61 Å, at 0.91 eV by a path that bows 2.3 Å.", "No barrier is given for all three directions, since DFT didn't settle the interstitial in 10 steps from the learned potential's structure.", "In the supercell the potential has 0.72 eV for the saddle that limits its own easiest path, and on the same structures, with no atom moved, a second potential, PET-OMat, has 0.41 eV.", "The remaining notes are on the crystal's structure and ground state.", "Another structure of this formula, one built by analogy in space group I-42d, lies 23 meV per atom below the crystal."]}, "run_times": {"this_property": ["The learned potential PET-MAD, relaxations and nudged elastic bands for an interstitial's hops, then single points of the smaller cell in PET-OMat (65 atoms, at least 8 paths, minima and saddles relaxed again with 257 atoms): 15 min on 16 vCPUs (AMD EPYC).", "The learned potential PET-MAD, finite-difference Hessian to precondition DFT's steps, 3 runs (65 atoms): 62 to 64 s each on 4 vCPUs (AMD EPYC), summing to 3.1 min.", "r²SCAN+rVV10 single point, 6 runs (65 atoms, 1 k-point, charged cell): 32 to 53 s each on 4 vCPUs (AMD EPYC), summing to 4.3 min.", "Together these used 4.5 vCPU-hours."]}}